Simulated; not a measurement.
{"formula": "ScHfTi2As2", "space_group": "I4mm", "property": "magnetic moments under pressure", "method": {"name": "r²SCAN, from cells of slightly less and more volume with the shape and atoms relaxed, at 0 K", "program": "dft", "known_error": "In our tests of r²SCAN on three strongly magnetic metals, the net moment's fall with pressure was within 12% of the measured one in two of them, but three times too small in YFe₂, and in 29 crystals whose d ln m/d ln V was 1 or more, another meta-GGA found no magnetic order in half, and typically differed by a factor of two in the rest."}, "notes": ["The values leave out spin–orbit coupling."], "caution": "The crystal's structure or ground state is in some doubt; see the notes after the results.", "values": {"log_moment_slope_with_log_volume": 1.72, "hydrostatic_bulk_modulus_GPa": 130}, "structure": {"cell": {"a": 3.781, "c": 14.707}, "sites": [["Sc", "2a", 0, 0, 0], ["Hf", "2a", 0, 0, 0.3569], ["Ti", "4b", 0, 0.5, 0.18], ["As", "2a", 0, 0, 0.5472], ["As", "2a", 0, 0, 0.8117]], "relaxed_in": "r²SCAN", "starting_structure": "a calculated one from the Open Quantum Materials Database"}, "ground_state": {"method": "r²SCAN", "program": "dft", "energy_above_hull_meV_per_atom": 8, "magnetic_order": "antiferromagnetic"}, "notes_on_the_results": {"notes": ["With 2% less and more volume (steps of 0.02 in ln V), and the shape and atoms relaxed, in the same magnetic order, the pressure changes by +2.71 and −2.49 GPa, which is a bulk modulus of 130 GPa. Each 1% of volume changes a by 0.36% and c by 0.29%.", "The integral of the spin density's size, which is 0.24 μB per atom, changes by −3.45% when squeezed and by +3.45% when stretched, so d ln m/d ln V is 1.72.", "The remaining notes are on the crystal's structure and ground state.", "Only some starts reach its moments, and DFT often gives such a metal moments that the real one lacks, so this one's may not be real.", "In its magnetic order, a distortion shifts atoms by up to 0.02 Å, which is averaged out in the structure that is given."]}, "run_times": {"this_property": ["r²SCAN relaxation in a fixed cell, 7 runs (24 atoms, 245 k-points, spin-polarised): from 4.1 min (3 steps) to 6.6 min (4 steps) on 16 vCPUs (AMD EPYC), summing to 38 min."]}}